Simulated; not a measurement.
{"series": "A molecule breaks one of a surface atom's bonds (the etchant: HF; the proton's relay: none; the surface: Si₀.₅Ge₀.₅(100)-(2×1), with one H on each dimer atom; the site: 6; the bond: to *GeH (a dimer bond); the atom's bonds to the solid: 3)", "what_changes": "the atom's end groups", "about": "These values are gathered from the members' own records, and the series may have further members that aren't given here. A pair of members is compared in the methods that have both. The methods disagree on it if two put it in opposite orders, each by more than any stated margin, and it's otherwise too close to tell if one is within that margin. Signs are counted likewise. A percentage is null where the mean size is within the margin. Agreement between methods doesn't show that they're right.", "quantities": [{"quantity": "the barrier from the lowest earlier minimum on the surface to the saddle, in eV", "methods_and_checks": ["Plane-wave PAW DFT on slabs in VASP 6.6.1, with no zero-point terms. A learned potential proposed the structures, r²SCAN+rVV10 converged them, and any other method is a single point on those. Where 17 saddles from the same search were set against experiments, mostly for small molecules on silicon and metals, r²SCAN+rVV10's energy from the gas was off by 0.38 eV on average (70% of their mean size), and too low in 16. Against seven measured activation energies of eliminations from silanes, halodisilanes and germanes in the gas, r²SCAN+rVV10 with zero-point terms was off by 0.18 eV on average (8%), and missed our mark on the changes between like reactions (0.28 eV off, or about 100% of their mean size). On those molecules ωB97M-V (7%) and CCSD(T) (5%) met our marks. The highest step of one atom's removal didn't predict the measured activation energies of eight whole etches of Si and SiO₂, and missed our mark. Three of those, all by halogens or their atoms, had a stage for which no path to a stable product was found, and the other five were off by 0.8 eV on average (about 80%). These checks, and any counts of repeated searches, are from calculations in our DFT code, another code. The quickest 26 of 28 steps that were searched afresh in both codes had the same sort of outcome, though in one a search found only a part of the path. Their r²SCAN+rVV10 barriers and other energies differed by a mean 0.018 eV (under 2%), and by at most 0.05 eV but for two reaction energies (0.13 and 0.28 eV), whose searches probably found different products. The other 2 weren't compared. RPBE has no dispersion term, so can put a state that dispersion binds, as it does a large adsorbed molecule, far too high. The methods' agreement is therefore also counted without it. A value “on a cluster” is a hybrid's on the slab, corrected to the named method on a cluster that is cut from it, and so isn't independent of that hybrid's."], "members": [{"member": "F", "note": "Its own record lists a doubt.", "r²SCAN+rVV10": 1.37, "HSE06-D3(BJ)": 1.47, "rev-vdW-DF2": 1.28, "RPBE": 1.36, "ωB97M-V on a cluster": 1.47}, {"member": "H", "note": "Its own record lists a doubt.", "r²SCAN+rVV10": 1.45, "HSE06-D3(BJ)": 1.53, "rev-vdW-DF2": 1.32, "RPBE": 1.4, "ωB97M-V on a cluster": 1.57}], "agreement": {"margin": 0.03, "all methods but RPBE and ωB97M-V on a cluster": {"on_each_member's_sign": {"agree": 2, "disagree": 0}, "on_each_pair's_order": {"agree": 1, "disagree": 0}}, "all methods": {"on_each_member's_sign": {"agree": 2, "disagree": 0}, "on_each_pair's_order": {"agree": 1, "disagree": 0}}, "HSE06-D3(BJ) against r²SCAN+rVV10": {"on_each_member's_sign": {"agree": 2, "disagree": 0}, "on_each_pair's_order": {"agree": 1, "disagree": 0}, "mean_difference": 0.09, "mean_absolute_difference_as_percent_of_the_mean_size": 6.4, "mean_absolute_difference_in_changes_between_members_as_percent_of_their_mean_size": 25.0}, "rev-vdW-DF2 against r²SCAN+rVV10": {"on_each_member's_sign": {"agree": 2, "disagree": 0}, "on_each_pair's_order": {"agree": 1, "disagree": 0}, "mean_difference": -0.11, "mean_absolute_difference_as_percent_of_the_mean_size": 7.8, "mean_absolute_difference_in_changes_between_members_as_percent_of_their_mean_size": 50.0}, "RPBE against r²SCAN+rVV10": {"on_each_member's_sign": {"agree": 2, "disagree": 0}, "on_each_pair's_order": {"agree": 1, "disagree": 0}, "mean_difference": -0.03, "mean_absolute_difference_as_percent_of_the_mean_size": 2.1, "mean_absolute_difference_in_changes_between_members_as_percent_of_their_mean_size": 50.0}, "ωB97M-V on a cluster against r²SCAN+rVV10": {"on_each_member's_sign": {"agree": 2, "disagree": 0}, "on_each_pair's_order": {"agree": 1, "disagree": 0}, "mean_difference": 0.11, "mean_absolute_difference_as_percent_of_the_mean_size": 7.8, "mean_absolute_difference_in_changes_between_members_as_percent_of_their_mean_size": 25.0}}}, {"quantity": "the largest rise on the whole way from the reactants to the products, any desorption included, in eV", "methods_and_checks": ["Plane-wave PAW DFT on slabs in VASP 6.6.1, with no zero-point terms. A learned potential proposed the structures, r²SCAN+rVV10 converged them, and any other method is a single point on those. Where 17 saddles from the same search were set against experiments, mostly for small molecules on silicon and metals, r²SCAN+rVV10's energy from the gas was off by 0.38 eV on average (70% of their mean size), and too low in 16. Against seven measured activation energies of eliminations from silanes, halodisilanes and germanes in the gas, r²SCAN+rVV10 with zero-point terms was off by 0.18 eV on average (8%), and missed our mark on the changes between like reactions (0.28 eV off, or about 100% of their mean size). On those molecules ωB97M-V (7%) and CCSD(T) (5%) met our marks. The highest step of one atom's removal didn't predict the measured activation energies of eight whole etches of Si and SiO₂, and missed our mark. Three of those, all by halogens or their atoms, had a stage for which no path to a stable product was found, and the other five were off by 0.8 eV on average (about 80%). These checks, and any counts of repeated searches, are from calculations in our DFT code, another code. The quickest 26 of 28 steps that were searched afresh in both codes had the same sort of outcome, though in one a search found only a part of the path. Their r²SCAN+rVV10 barriers and other energies differed by a mean 0.018 eV (under 2%), and by at most 0.05 eV but for two reaction energies (0.13 and 0.28 eV), whose searches probably found different products. The other 2 weren't compared. RPBE has no dispersion term, so can put a state that dispersion binds, as it does a large adsorbed molecule, far too high. The methods' agreement is therefore also counted without it. A value “on a cluster” is a hybrid's on the slab, corrected to the named method on a cluster that is cut from it, and so isn't independent of that hybrid's."], "members": [{"member": "F", "note": "Its own record lists a doubt.", "r²SCAN+rVV10": 1.37, "HSE06-D3(BJ)": 1.47, "rev-vdW-DF2": 1.28, "RPBE": 1.36, "ωB97M-V on a cluster": 1.47}, {"member": "H", "note": "Its own record lists a doubt.", "r²SCAN+rVV10": 1.45, "HSE06-D3(BJ)": 1.53, "rev-vdW-DF2": 1.32, "RPBE": 1.4, "ωB97M-V on a cluster": 1.57}], "agreement": {"margin": 0.03, "all methods but RPBE and ωB97M-V on a cluster": {"on_each_member's_sign": {"agree": 2, "disagree": 0}, "on_each_pair's_order": {"agree": 1, "disagree": 0}}, "all methods": {"on_each_member's_sign": {"agree": 2, "disagree": 0}, "on_each_pair's_order": {"agree": 1, "disagree": 0}}, "HSE06-D3(BJ) against r²SCAN+rVV10": {"on_each_member's_sign": {"agree": 2, "disagree": 0}, "on_each_pair's_order": {"agree": 1, "disagree": 0}, "mean_difference": 0.09, "mean_absolute_difference_as_percent_of_the_mean_size": 6.4, "mean_absolute_difference_in_changes_between_members_as_percent_of_their_mean_size": 25.0}, "rev-vdW-DF2 against r²SCAN+rVV10": {"on_each_member's_sign": {"agree": 2, "disagree": 0}, "on_each_pair's_order": {"agree": 1, "disagree": 0}, "mean_difference": -0.11, "mean_absolute_difference_as_percent_of_the_mean_size": 7.8, "mean_absolute_difference_in_changes_between_members_as_percent_of_their_mean_size": 50.0}, "RPBE against r²SCAN+rVV10": {"on_each_member's_sign": {"agree": 2, "disagree": 0}, "on_each_pair's_order": {"agree": 1, "disagree": 0}, "mean_difference": -0.03, "mean_absolute_difference_as_percent_of_the_mean_size": 2.1, "mean_absolute_difference_in_changes_between_members_as_percent_of_their_mean_size": 50.0}, "ωB97M-V on a cluster against r²SCAN+rVV10": {"on_each_member's_sign": {"agree": 2, "disagree": 0}, "on_each_pair's_order": {"agree": 1, "disagree": 0}, "mean_difference": 0.11, "mean_absolute_difference_as_percent_of_the_mean_size": 7.8, "mean_absolute_difference_in_changes_between_members_as_percent_of_their_mean_size": 25.0}}}, {"quantity": "the saddle's energy from the gas, in eV", "methods_and_checks": ["Plane-wave PAW DFT on slabs in VASP 6.6.1, with no zero-point terms. A learned potential proposed the structures, r²SCAN+rVV10 converged them, and any other method is a single point on those. Where 17 saddles from the same search were set against experiments, mostly for small molecules on silicon and metals, r²SCAN+rVV10's energy from the gas was off by 0.38 eV on average (70% of their mean size), and too low in 16. Against seven measured activation energies of eliminations from silanes, halodisilanes and germanes in the gas, r²SCAN+rVV10 with zero-point terms was off by 0.18 eV on average (8%), and missed our mark on the changes between like reactions (0.28 eV off, or about 100% of their mean size). On those molecules ωB97M-V (7%) and CCSD(T) (5%) met our marks. The highest step of one atom's removal didn't predict the measured activation energies of eight whole etches of Si and SiO₂, and missed our mark. Three of those, all by halogens or their atoms, had a stage for which no path to a stable product was found, and the other five were off by 0.8 eV on average (about 80%). These checks, and any counts of repeated searches, are from calculations in our DFT code, another code. The quickest 26 of 28 steps that were searched afresh in both codes had the same sort of outcome, though in one a search found only a part of the path. Their r²SCAN+rVV10 barriers and other energies differed by a mean 0.018 eV (under 2%), and by at most 0.05 eV but for two reaction energies (0.13 and 0.28 eV), whose searches probably found different products. The other 2 weren't compared. RPBE has no dispersion term, so can put a state that dispersion binds, as it does a large adsorbed molecule, far too high. The methods' agreement is therefore also counted without it. A value “on a cluster” is a hybrid's on the slab, corrected to the named method on a cluster that is cut from it, and so isn't independent of that hybrid's."], "members": [{"member": "F", "note": "Its own record lists a doubt.", "r²SCAN+rVV10": 0.97, "HSE06-D3(BJ)": 1.13, "rev-vdW-DF2": 0.93, "RPBE": 1.31, "ωB97M-V on a cluster": 1.13}, {"member": "H", "note": "Its own record lists a doubt.", "r²SCAN+rVV10": 1.21, "HSE06-D3(BJ)": 1.34, "rev-vdW-DF2": 1.11, "RPBE": 1.42, "ωB97M-V on a cluster": 1.37}], "agreement": {"margin": 0.03, "all methods but RPBE and ωB97M-V on a cluster": {"on_each_member's_sign": {"agree": 2, "disagree": 0}, "on_each_pair's_order": {"agree": 1, "disagree": 0}}, "all methods": {"on_each_member's_sign": {"agree": 2, "disagree": 0}, "on_each_pair's_order": {"agree": 1, "disagree": 0}}, "HSE06-D3(BJ) against r²SCAN+rVV10": {"on_each_member's_sign": {"agree": 2, "disagree": 0}, "on_each_pair's_order": {"agree": 1, "disagree": 0}, "mean_difference": 0.145, "mean_absolute_difference_as_percent_of_the_mean_size": 13.3, "mean_absolute_difference_in_changes_between_members_as_percent_of_their_mean_size": 12.5}, "rev-vdW-DF2 against r²SCAN+rVV10": {"on_each_member's_sign": {"agree": 2, "disagree": 0}, "on_each_pair's_order": {"agree": 1, "disagree": 0}, "mean_difference": -0.07, "mean_absolute_difference_as_percent_of_the_mean_size": 6.4, "mean_absolute_difference_in_changes_between_members_as_percent_of_their_mean_size": 25.0}, "RPBE against r²SCAN+rVV10": {"on_each_member's_sign": {"agree": 2, "disagree": 0}, "on_each_pair's_order": {"agree": 1, "disagree": 0}, "mean_difference": 0.275, "mean_absolute_difference_as_percent_of_the_mean_size": 25.2, "mean_absolute_difference_in_changes_between_members_as_percent_of_their_mean_size": 54.2}, "ωB97M-V on a cluster against r²SCAN+rVV10": {"on_each_member's_sign": {"agree": 2, "disagree": 0}, "on_each_pair's_order": {"agree": 1, "disagree": 0}, "mean_difference": 0.16, "mean_absolute_difference_as_percent_of_the_mean_size": 14.7, "mean_absolute_difference_in_changes_between_members_as_percent_of_their_mean_size": 0.0}}}, {"quantity": "the adsorption energy, in eV", "methods_and_checks": ["Plane-wave PAW DFT on slabs in VASP 6.6.1, with no zero-point terms. A learned potential proposed the structures, r²SCAN+rVV10 converged them, and any other method is a single point on those. Where 17 saddles from the same search were set against experiments, mostly for small molecules on silicon and metals, r²SCAN+rVV10's energy from the gas was off by 0.38 eV on average (70% of their mean size), and too low in 16. Against seven measured activation energies of eliminations from silanes, halodisilanes and germanes in the gas, r²SCAN+rVV10 with zero-point terms was off by 0.18 eV on average (8%), and missed our mark on the changes between like reactions (0.28 eV off, or about 100% of their mean size). On those molecules ωB97M-V (7%) and CCSD(T) (5%) met our marks. The highest step of one atom's removal didn't predict the measured activation energies of eight whole etches of Si and SiO₂, and missed our mark. Three of those, all by halogens or their atoms, had a stage for which no path to a stable product was found, and the other five were off by 0.8 eV on average (about 80%). These checks, and any counts of repeated searches, are from calculations in our DFT code, another code. The quickest 26 of 28 steps that were searched afresh in both codes had the same sort of outcome, though in one a search found only a part of the path. Their r²SCAN+rVV10 barriers and other energies differed by a mean 0.018 eV (under 2%), and by at most 0.05 eV but for two reaction energies (0.13 and 0.28 eV), whose searches probably found different products. The other 2 weren't compared. RPBE has no dispersion term, so can put a state that dispersion binds, as it does a large adsorbed molecule, far too high. The methods' agreement is therefore also counted without it. A value “on a cluster” is a hybrid's on the slab, corrected to the named method on a cluster that is cut from it, and so isn't independent of that hybrid's."], "members": [{"member": "F", "note": "Its own record lists a doubt.", "r²SCAN+rVV10": -0.4, "HSE06-D3(BJ)": -0.34, "rev-vdW-DF2": -0.35, "RPBE": -0.05, "ωB97M-V on a cluster": -0.34}, {"member": "H", "note": "Its own record lists a doubt.", "r²SCAN+rVV10": -0.24, "HSE06-D3(BJ)": -0.2, "rev-vdW-DF2": -0.21, "RPBE": 0.02, "ωB97M-V on a cluster": -0.2}], "agreement": {"margin": 0.03, "all methods but RPBE and ωB97M-V on a cluster": {"on_each_member's_sign": {"agree": 2, "disagree": 0}, "on_each_pair's_order": {"agree": 1, "disagree": 0}}, "all methods": {"on_each_member's_sign": {"agree": 1, "disagree": 0, "too_close_to_tell": 1}, "on_each_pair's_order": {"agree": 1, "disagree": 0}}, "HSE06-D3(BJ) against r²SCAN+rVV10": {"on_each_member's_sign": {"agree": 2, "disagree": 0}, "on_each_pair's_order": {"agree": 1, "disagree": 0}, "mean_difference": 0.05, "mean_absolute_difference_as_percent_of_the_mean_size": 15.6, "mean_absolute_difference_in_changes_between_members_as_percent_of_their_mean_size": 12.5}, "rev-vdW-DF2 against r²SCAN+rVV10": {"on_each_member's_sign": {"agree": 2, "disagree": 0}, "on_each_pair's_order": {"agree": 1, "disagree": 0}, "mean_difference": 0.04, "mean_absolute_difference_as_percent_of_the_mean_size": 12.5, "mean_absolute_difference_in_changes_between_members_as_percent_of_their_mean_size": 12.5}, "RPBE against r²SCAN+rVV10": {"on_each_member's_sign": {"agree": 1, "disagree": 0, "too_close_to_tell": 1}, "on_each_pair's_order": {"agree": 1, "disagree": 0}, "mean_difference": 0.305, "mean_absolute_difference_as_percent_of_the_mean_size": 95.3, "mean_absolute_difference_in_changes_between_members_as_percent_of_their_mean_size": 56.2}, "ωB97M-V on a cluster against r²SCAN+rVV10": {"on_each_member's_sign": {"agree": 2, "disagree": 0}, "on_each_pair's_order": {"agree": 1, "disagree": 0}, "mean_difference": 0.05, "mean_absolute_difference_as_percent_of_the_mean_size": 15.6, "mean_absolute_difference_in_changes_between_members_as_percent_of_their_mean_size": 12.5}}}, {"quantity": "the reaction energy, in eV", "methods_and_checks": ["Plane-wave PAW DFT on slabs in VASP 6.6.1, with no zero-point terms. A learned potential proposed the structures, r²SCAN+rVV10 converged them, and any other method is a single point on those. Where 17 saddles from the same search were set against experiments, mostly for small molecules on silicon and metals, r²SCAN+rVV10's energy from the gas was off by 0.38 eV on average (70% of their mean size), and too low in 16. Against seven measured activation energies of eliminations from silanes, halodisilanes and germanes in the gas, r²SCAN+rVV10 with zero-point terms was off by 0.18 eV on average (8%), and missed our mark on the changes between like reactions (0.28 eV off, or about 100% of their mean size). On those molecules ωB97M-V (7%) and CCSD(T) (5%) met our marks. The highest step of one atom's removal didn't predict the measured activation energies of eight whole etches of Si and SiO₂, and missed our mark. Three of those, all by halogens or their atoms, had a stage for which no path to a stable product was found, and the other five were off by 0.8 eV on average (about 80%). These checks, and any counts of repeated searches, are from calculations in our DFT code, another code. The quickest 26 of 28 steps that were searched afresh in both codes had the same sort of outcome, though in one a search found only a part of the path. Their r²SCAN+rVV10 barriers and other energies differed by a mean 0.018 eV (under 2%), and by at most 0.05 eV but for two reaction energies (0.13 and 0.28 eV), whose searches probably found different products. The other 2 weren't compared. RPBE has no dispersion term, so can put a state that dispersion binds, as it does a large adsorbed molecule, far too high. The methods' agreement is therefore also counted without it. A value “on a cluster” is a hybrid's on the slab, corrected to the named method on a cluster that is cut from it, and so isn't independent of that hybrid's."], "members": [{"member": "F", "note": "Its own record lists a doubt.", "r²SCAN+rVV10": -1.51, "HSE06-D3(BJ)": -1.33, "rev-vdW-DF2": -1.35, "RPBE": -0.94, "ωB97M-V on a cluster": -1.52}, {"member": "H", "note": "Its own record lists a doubt.", "r²SCAN+rVV10": -1.17, "HSE06-D3(BJ)": -1.02, "rev-vdW-DF2": -1.07, "RPBE": -0.72, "ωB97M-V on a cluster": -1.2}], "agreement": {"margin": 0.03, "all methods but RPBE and ωB97M-V on a cluster": {"on_each_member's_sign": {"agree": 2, "disagree": 0}, "on_each_pair's_order": {"agree": 1, "disagree": 0}}, "all methods": {"on_each_member's_sign": {"agree": 2, "disagree": 0}, "on_each_pair's_order": {"agree": 1, "disagree": 0}}, "HSE06-D3(BJ) against r²SCAN+rVV10": {"on_each_member's_sign": {"agree": 2, "disagree": 0}, "on_each_pair's_order": {"agree": 1, "disagree": 0}, "mean_difference": 0.165, "mean_absolute_difference_as_percent_of_the_mean_size": 12.3, "mean_absolute_difference_in_changes_between_members_as_percent_of_their_mean_size": 8.8}, "rev-vdW-DF2 against r²SCAN+rVV10": {"on_each_member's_sign": {"agree": 2, "disagree": 0}, "on_each_pair's_order": {"agree": 1, "disagree": 0}, "mean_difference": 0.13, "mean_absolute_difference_as_percent_of_the_mean_size": 9.7, "mean_absolute_difference_in_changes_between_members_as_percent_of_their_mean_size": 17.6}, "RPBE against r²SCAN+rVV10": {"on_each_member's_sign": {"agree": 2, "disagree": 0}, "on_each_pair's_order": {"agree": 1, "disagree": 0}, "mean_difference": 0.51, "mean_absolute_difference_as_percent_of_the_mean_size": 38.1, "mean_absolute_difference_in_changes_between_members_as_percent_of_their_mean_size": 35.3}, "ωB97M-V on a cluster against r²SCAN+rVV10": {"on_each_member's_sign": {"agree": 2, "disagree": 0}, "on_each_pair's_order": {"agree": 1, "disagree": 0}, "mean_difference": -0.02, "mean_absolute_difference_as_percent_of_the_mean_size": 1.5, "mean_absolute_difference_in_changes_between_members_as_percent_of_their_mean_size": 5.9}}}]}